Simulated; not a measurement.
{"fragment": "MoCp(CO)2(NO)", "formula": "MoC7H5NO3", "covered_by": "O*, 20 in the cell, or 11.4 a nm²", "abbreviations": {"Cp": "cyclopentadienyl, C5H5"}, "face": "Mo(110)", "about": "Part of a network of reactions for the thermal atomic layer deposition of Mo on itself. The slab was cut from the crystal at rev-vdW-DF2's lattice (a = 3.149 Å), and is 6.7 Å thick, with its lowest 50% of atoms held. In rev-vdW-DF2's tests of this slab with Cl, CO and an adatom, a finer k-mesh than the energies' moved an energy of adsorption by up to 0.03 eV (1.5%), a wider cell (where the site was the same) by 0.02 eV (0.8%), and more held layers by 0.02 eV (0.9%), where the percentages are of those energies' mean size. ", "method": "Plane-wave PAW DFT in our DFT code. rev-vdW-DF2 made the structures and vibrations, from starts that learned potentials proposed, and r²SCAN+rVV10, optB88-vdW and RPBE are single points on those structures. optB88-vdW is close kin to rev-vdW-DF2, so their agreement shows little. RPBE has no dispersion, so it binds large fragments too weakly, to the slab and to each other. A star marks what is adsorbed. Energies are electronic, with no zero-point energy unless they say so. PET-MAD ran with D3 dispersion. The slab is Mo100, with its lowest 50 atoms held, in a cell of 1.75 nm² by 27.5 Å, with a dipole correction. Its k-mesh is 2×2 shifted for structures and 3×3 for energies, which are extrapolated from a Gaussian smearing of 0.2 eV. Each energy had a search for lower electronic states. rev-vdW-DF2's also tested for a magnet, and the other methods have spin only where it found one. In a bond or a structure the slab's atoms are marked (s) and the layer's (l), and z is from the slab's highest atom under the layer alone. Atoms count as bonded within 1.22 times the sum of their covalent radii plus 0.1 Å, and hollows of different stacking aren't told apart. Wavenumbers are with the slab held still, so by the reduced mass the stretch of a bond to one of its atoms is too low, by up to about half where that atom is much the lighter. The layer is held still too, so the stretch of a heavy atom's bond to one of its light atoms can be several times too low. The layer's copies are spectators, and whatever the equation names is added to them. Every structure has that same count, which stay whole on the slab but are arranged anew, and its energy is taken against the layer alone, as its own search arranged it, which needn't be the lowest way. What is added can squeeze the spectators into the rest of a small cell, which can cost more than on a wide face at this coverage. Only a metal atom that is added, bare or in a complex, may bond to spectators, and not if one of its ligands is their like. Any other bond to one counts as another species, and so as another step. Whether such a layer would form, or last at a process's temperature, isn't tested here.", "the_layer_alone_in_rev-vdW-DF2": {"copies_by_their_bonds": {"O to 3 Mo": 16, "O to 4 Mo": 4}}, "known_errors": ["Against 9 binding energies of H, O and small molecules on Ru, Rh and Ir, derived from measurements, the mean absolute error was 0.33 eV (29% of the mean size) in rev-vdW-DF2, 0.49 (43%) in r²SCAN+rVV10, 0.33 (29%) in optB88-vdW and 0.29 (25%) in RPBE. In rev-vdW-DF2, all of them were too strong. RPBE's error is mostly that of NH₃ and two alkanes, which it binds too weakly or not at all. In rev-vdW-DF2, 7 differences between them of over 0.2 eV (0.61 on average) were 25% off, and 100% had the right sign. So rev-vdW-DF2 missed our pass mark (0.2 eV and 25%, with differences under 50% off and 85% right in sign). Trends between faces are barely tested. No measured case had a halogen, a precursor or a large ligand, or was on Mo or a compound.", "In all 26 whole reactions that were checked against tabulated enthalpies (of metal halides, carbonyls and RuO₄), all four methods put the way from the gaseous precursor to the film too far uphill, by a mean 1.6 to 1.9 eV a molecule (47% to 57% of the mean size). Their spread doesn't show this error, and how it's shared among the steps is unknown.", "That check is of clean faces. Among spectators only two values were checked, water's binding among O on Ru and CO's barrier to burning among O on Rh (with 0.44 of a layer, against the measured 0.5), and the mean absolute error was 0.18 eV (20% of the mean size) in rev-vdW-DF2, 0.33 (37%) in r²SCAN+rVV10, 0.18 (21%) in optB88-vdW and 0.27 (30%) in RPBE. These are too few for a pass.", "A lower arrangement may exist. A fragment that is no step's reactant has seldom had such a start.", "Of 161 random states and tops on covered faces, a search twice as long from another seed found one lower by over 0.1 eV for 29 (18%), by 1.12 eV at most, and only a higher one for 25. It found one for 1 of the 2 that had none.", "In 14 random cases with no spin in the narrower cells, VASP's r²SCAN+rVV10 gave the saddles' heights over their two ends within 0.008 eV of this program's on average (1.0% of their mean size), and 0.04 eV at worst."], "search": "The learned potential PET-MAD relaxed 56 starts, and then 64 changes to the lowest. The starts brought the free molecule down onto the layer or into a hole in it, or took its poses from the clean face, so a lower form may lie behind a barrier. Another learned potential relaxed the lowest again. DFT relaxed 5 of the proposed structures.", "reaction": "MoCp(CO)2(NO)(g) → MoCp(CO)2(NO)*", "its_energy_eV": {"covered": {"rev-vdW-DF2": -3.02, "r²SCAN+rVV10": -3.58, "optB88-vdW": -3.0, "signs": "agree"}, "clean": {"rev-vdW-DF2": -6.14, "r²SCAN+rVV10": -6.77, "optB88-vdW": -5.96, "RPBE": -3.51}}, "rise_from_the_clean_face_eV": {"rev-vdW-DF2": 3.12, "r²SCAN+rVV10": 3.19, "optB88-vdW": 2.96, "RPBE": 3.42, "range": "0.46 eV, 14% of their mean size (0.23 eV without RPBE)", "signs": "agree"}, "entrance": "PET-MAD pressed the molecule through the layer onto the slab and lifted it off in several ways, and DFT relaxed only the highest point of the lowest one or two, with the height of its centre held and springs that keep its bonds from stretching far, which can raise it. A point whose layer then moved by over 0.8 Å is passed over, so the easiest way in may be lower. It lay 3.3 Å from the slab, and at -0.59 eV against the free molecule in rev-vdW-DF2. So no clear barrier over the gas was seen, but the potential may hide one further in.", "in_rev-vdW-DF2": {"bonded": "Mo to 3 Mo; C to 2 Mo; O to 1 Mo; N to 2 Mo; O to 2 Mo", "bonded_on_the_clean_face": "Mo to 3 Mo; C to 3 Mo (×2); O to 2 Mo (×2); O to 1 Mo; N to 3 Mo", "bonds_to_the_slab_Å": {"Mo1–Mo(s)": [2.93, 2.97, 3.17], "C14–Mo(s)": [2.28, 2.56], "O15–Mo(s)": [2.32], "N16–Mo(s)": [2.0, 2.04], "O17–Mo(s)": [2.14, 2.15]}, "own_bonds_Å": {"Mo1–C2": 2.32, "Mo1–C4": 2.29, "C2–C4": 1.44, "Mo1–C6": 2.32, "C4–C6": 1.43, "Mo1–C8": 2.37, "C6–C8": 1.43, "Mo1–C10": 2.36, "C2–C10": 1.42, "C8–C10": 1.43, "Mo1–C12": 2.0, "C12–O13": 1.16, "Mo1–C14": 2.02, "C14–O15": 1.22, "Mo1–N16": 2.13, "N16–O17": 1.41}, "bader_charge_e": -1.24, "bader_charges_e": {"Mo1": 1.27, "C2": -0.12, "C4": -0.13, "C6": -0.1, "C8": -0.12, "C10": -0.1, "C12": 0.78, "O13": -1.09, "C14": 0.34, "O15": -1.08, "N16": -0.72, "O17": -0.66}, "work_function_eV": {"the_layer_alone": 6.07, "with_it": 5.33}, "wavenumbers_cm-1": "46 60 73 75 107 110 142 149 196 233 335 345 363 377 382 392 415 424 436 450 487 500 560 592 597 610 804 821 828 829 851 859 921 927 992 999 1046 1052 1105 1244 1345 1352 1407 1414 1537 1942 3132 3140 3147 3153 3161", "to_the_nearest_spectators_Å": ["O15–O(l) 2.54", "O17–O(l) 2.60", "O15–O(l) 2.66"], "structure_Å": "Mo1 0.00 0.00 2.40; C2 0.86 -0.10 4.55; H3 1.34 0.77 5.00; C4 -0.55 -0.39 4.59; H5 -1.32 0.19 5.09; C6 -0.75 -1.61 3.88; H7 -1.70 -2.12 3.73; C8 0.51 -2.08 3.42; H9 0.69 -3.01 2.88; C10 1.50 -1.13 3.82; H11 2.56 -1.17 3.58; C12 -0.31 1.93 2.83; O13 -0.51 2.96 3.31; C14 -1.93 -0.16 1.84; O15 -3.07 -0.47 2.16; N16 1.72 0.27 1.17; O17 3.05 0.65 1.48; Mo(s) -1.18 -1.07 -0.11; Mo(s) 1.52 -1.30 -0.06; Mo(s) 0.61 1.41 -0.10; Mo(s) -2.05 1.51 -0.09; Mo(s) -4.00 -0.87 0.07; Mo(s) 4.18 -0.48 0.04; Mo(s) 3.26 2.13 -0.05; O(l) -5.36 0.07 1.19; O(l) 5.60 0.27 1.20; O(l) -4.43 -2.54 1.18"}, "doubts": ["Some of these results are doubtful; see the notes after them."], "notes_on_the_results": {"doubts": ["In rev-vdW-DF2 2 of 4 starts of MoCp(CO)2(NO)* on the clean face didn't stay as they were. The lowest of those became MoCpN(CO)2* + O*, 3.82 eV below the given state, which may be short-lived.", "On PET-MAD 39 of 112 starts of MoCp(CO)2(NO)* on the clean face broke up, so it may split as it lands. Its state is only the lowest that stayed whole."]}, "run_times": ["a search for a fragment's layers with the learned potential PET-MAD (137 atoms): 3,365 s on 16 vCPUs (AMD EPYC).", "anneals by molecular dynamics, and relaxations with a learned potential, and not DFT (120 atoms): 127 s on one shared H100.", "relaxations with a learned potential, and not DFT, 2 runs (120 to 137 atoms): 2 to 3 s each on one shared H100.", "rev-vdW-DF2 relaxation of a slab in our DFT code, 10 runs (120 to 137 atoms): 97 to 3,441 s each on 16 vCPUs (AMD EPYC, Intel Xeon).", "rev-vdW-DF2 single point on a slab in our DFT code, with a search for lower electronic states, 2 runs (120 atoms): 64 to 420 s each on 16 vCPUs (AMD EPYC).", "a search for a fragment's poses with the learned potential PET-MAD (117 atoms): 1,291 s on 16 vCPUs (AMD EPYC).", "a search for a fragment's poses among spectators with the learned potential PET-MAD (137 atoms): 1,540 s on 16 vCPUs (Intel Xeon).", "a run of our DFT code that needed more memory, 4 runs (120 to 137 atoms): 266 to 317 s each on 16 vCPUs (AMD EPYC, Intel Xeon).", "rev-vdW-DF2 single point on a slab in our DFT code, with a search for lower electronic states, 4 runs (120 to 137 atoms): 310 to 1,133 s each on 32 vCPUs (AMD EPYC, Intel Xeon).", "r²SCAN+rVV10 single point on a slab in our DFT code, with a search for lower electronic states, 3 runs (120 to 137 atoms): 423 to 433 s each on 16 vCPUs (AMD EPYC).", "optB88-vdW single point on a slab in our DFT code, with a search for lower electronic states, 3 runs (120 to 137 atoms): 142 to 275 s each on 16 vCPUs (AMD EPYC, Intel Xeon).", "RPBE single point on a slab in our DFT code, with a search for lower electronic states, 3 runs (120 to 137 atoms): 105 to 249 s each on 16 vCPUs (AMD EPYC, Intel Xeon).", "rev-vdW-DF2 force constants of an adsorbate by finite differences in our DFT code, 3 runs (137 atoms): 1,731 to 3,243 s each on 16 vCPUs (AMD EPYC, Intel Xeon).", "rev-vdW-DF2 relaxation with a molecule's height held in our DFT code, with the learned potential PET-MAD choosing the steps, 2 runs (137 atoms): 761 to 2,088 s each on 16 vCPUs (AMD EPYC, Intel Xeon)."]}